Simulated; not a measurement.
{"formula": "Ac2O2(O2)", "space_group": "C2/m", "property": "spin–orbit splittings at the band edges", "method": {"name": "r²SCAN with spin–orbit coupling", "program": "dft", "known_error": "In our tests on 11 semiconductors with no atom heavier than tellurium, r²SCAN's split-off energies were typically 5% under the measured ones (in Carrier and Wei, arXiv:cond-mat/0403409), while its gaps are usually too narrow, and its spin splittings have had only one test against measurement (Sakano et al., arXiv:1205.3005)."}, "notes": ["The bands, and so the gap, were made self-consistent with spin–orbit coupling, with no atom moved.", "The crystal has an inversion, which with time reversal keeps every level twofold, so no band's spins are split.", "Coordinates of k are in the reciprocal axes of the conventional cell.", "The remaining notes are on the crystal's structure and ground state.", "The gap in r²SCAN is typically 20 to 30% too narrow, by our tests."], "values": {"r²SCAN_gap_without_the_coupling_eV": 3.7, "r²SCAN_gap_with_the_coupling_eV": 3.68, "valence_top_at": "near k = (0.73, 0, 0.37)", "conduction_bottom_at": "near k = (0.15, 0, −0.32)", "valence_spin_splitting_meV": 0, "valence_spin_splitting_coefficient_α_eV_Å": 0, "conduction_spin_splitting_meV": 0, "conduction_spin_splitting_coefficient_α_eV_Å": 0}, "structure": {"cell": {"a": 7.056, "b": 4.277, "c": 6.908, "beta": 97.45}, "sites": [["Ac", "4i", 0.1999, 0, 0.2326], ["O", "4i", 0.1545, 0, 0.863], ["O", "4i", 0.4307, 0, 0.5729]], "relaxed_in": "r²SCAN", "starting_structure": "a calculated one from the Alexandria database"}, "ground_state": {"method": "r²SCAN", "program": "dft", "energy_above_hull_meV_per_atom": 0, "magnetic_order": "none"}, "notes_on_the_results": {"notes": ["Without the coupling, neither edge is a threefold level that lies clear of the other bands, so no split-off energy is given."]}, "run_times": {"this_property": ["r²SCAN+SOC single point with band energies (6 atoms, 96 k-points, with a search for the band edges over many further k-points): 55 s on 16 vCPUs (AMD EPYC)."]}}